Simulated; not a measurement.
{"formula": "HfTi2Ni3PdAs4", "space_group": "Pm", "property": "orbital make-up of the electronic states", "method": {"name": "r²SCAN, with Löwdin's projections of the states", "program": "our DFT code", "known_error": "In our tests on 61 crystals, our DFT code and VASP agreed within 0.05 eV on a centre and 1 point on a share nine times in ten, but another choice of orbitals often changes a share by 10 to 60% of itself, and typically moves a centre by 0.1 eV, or by 0.3 for an early metal's d and 0.7 for a metal's p."}, "notes": ["Our DFT code projects the states on free atoms' orbitals, made orthogonal by Löwdin's method, and our own script averages over energy, so counts and shares are approximate.", "A shell's centre is the mean energy of the middle 80% of its filled states, over all its element's atoms, and its marks are the means around their 10% and 90% points. Its count includes its share of the bonds, so a formally empty shell has one too.", "Energies are from the Fermi level, and states are counted down to −12 eV, or −17 for Hf 5d, Ti 3d, As 4s and As 4p. A shell may have gaps between its marks, so its centre is a mean and needn't be a level. Weight in a distant band can pull a mark far out, and the centre too.", "Densities of states are of both spins, and are converged to about 5%, except beside narrow peaks and in dips. Those at the Fermi level are averaged over about 0.1 eV, so beside a steep edge they take in its tail.", "The rest of the states lies in shells that aren't named, such as most elements' outer s, or in no orbital, as between the atoms. Most metals' empty p shells aren't projected on, so their neighbours' counts and shares take in part of that weight.", "These states are calculated without spin–orbit coupling, which would split Hf 5d."], "structure": {"cell": {"a": 6.368, "b": 3.754, "c": 7.13, "beta": 90.98}, "sites": [["Hf", "1a", 0, 0, 0], ["Ti", "1a", 0.4921, 0, 0.8536], ["Ti", "1b", 0.555, 0.5, 0.4792], ["Ni", "1a", 0.4169, 0, 0.2249], ["Ni", "1a", 0.8772, 0, 0.621], ["Ni", "1b", 0.6653, 0.5, 0.1128], ["Pd", "1b", 0.1717, 0.5, 0.7254], ["As", "1a", 0.2758, 0, 0.5245], ["As", "1a", 0.7876, 0, 0.3054], ["As", "1b", 0.2906, 0.5, 0.0705], ["As", "1b", 0.7684, 0.5, 0.7941]], "relaxed_in": "r²SCAN", "starting_structure": "a calculated one from the Open Quantum Materials Database"}, "values": {"filled_shells": {"Hf 5d": {"electrons_per_atom": 3.2, "centre_eV": -3.3, "lower_mark_eV": null, "upper_mark_eV": -0.7}, "Ti 3d": {"electrons_per_atom": 2.9, "centre_eV": -2.38, "lower_mark_eV": -6.3, "upper_mark_eV": -0.6}, "Ni 3d": {"electrons_per_atom": 8.9, "centre_eV": -2.35, "lower_mark_eV": -4.3, "upper_mark_eV": -1.0}, "Pd 4d": {"electrons_per_atom": 9.1, "centre_eV": -4.07, "lower_mark_eV": -5.8, "upper_mark_eV": -1.9}, "As 4s": {"electrons_per_atom": 1.6, "centre_eV": -12.33, "lower_mark_eV": -13.3, "upper_mark_eV": -8.2}, "As 4p": {"electrons_per_atom": 3.8, "centre_eV": -4.49, "lower_mark_eV": -6.7, "upper_mark_eV": -1.5}}, "states_at_the_fermi_level_per_eV_per_atom": 0.21, "mean_states_per_eV_per_atom_in_ranges_from_the_fermi_level": {"−1.5 to 0 eV": 0.64, "−0.3 to 0 eV": 0.19, "0 to 0.3 eV": 0.52, "0 to 1.5 eV": 0.73}, "shares_at_the_fermi_level_percent": {"Ti 3d": 43, "Ni 3d": 26, "Hf 5d": 11, "As 4p": 11, "Pd 4d": 3, "As 4s": 1, "the rest": 5}, "states_at_the_fermi_level_per_eV_per_atom_of_its_element": {"Hf 5d": 0.26, "Ti 3d": 0.49, "Ni 3d": 0.2, "Pd 4d": 0.072, "As 4s": 0.006, "As 4p": 0.064}}, "ground_state": {"method": "r²SCAN", "program": "our DFT code", "energy_above_hull_meV_per_atom": 31, "magnetic_order": "none"}, "notes_on_the_results": {"notes": ["Part of Hf 5d lies far down, among the s bands, which pull its lower mark down to −8.9 eV, so that isn't given as a value.", "Within 1.5 eV of the Fermi level the density of states, per eV and atom and averaged over about 0.1 eV, is highest (1.11) at −0.65 eV. Within 1.5 eV of the Fermi level it is lowest (0.18) at −0.10 eV."]}, "run_times": {"this_property": ["Our DFT code, r²SCAN single point with density of states (11 atoms, 300 k-points, 1,782-point k-mesh for the density of states): 2.5 min on 16 vCPUs (Intel Xeon)."]}}